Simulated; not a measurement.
{"material": "amorphous SiO₂/largely crystalline HfO₂ with an oxide layer of 50% Ge and 50% Ho", "family": "dipole layers between amorphous silica and largely crystalline hafnia", "design": {"dopant": "Ho", "codopant": "Ge", "share": 50}, "added_cations_1e14_per_cm2": {"Ge": 3.63, "Ho": 3.63}, "method": "Learned potentials made this structure. NEP89 quenched the two films, and PET-MAD relaxed them, and then, with every mass set to 25 u, melted the middle of the stack at 5000 K, held it at 3200 K for 4.5 ps, cooled it to 1400 K in 9 ps and then to 100 K, and relaxed it. r²SCAN in our DFT code at 500 eV (PAW, Γ point, dipole correction) then relaxed it for up to 12 steps, towards 0.12 eV/Å. Atoms tagged 0 stayed where the potentials put them, and those tagged 2 moved as one body. The undoped stacks' and crystalline oxides' values were calculated beforehand in our DFT code, with the same PAW files. A threshold shift is the vacuum step of a blank, which is the same stack with a layer of HfO₂, less this stack's. The learned potential is poor for open 4f shells, so it melted Y in place of Ho, and only the DFT relaxation tells the two apart. There Ho is trivalent, with its 4f electrons held in the core, so their levels are left out of the gap.", "check_against_measurements": "This method missed its check: for six elements, differences between mean shifts were 0.32 V off, where 0.25 was allowed and predicting no change gives 0.44. That supports a large change's direction, and not its size. The other quantities are unchecked. No measured shift was compared for Ge. No measured shift was compared for Ho.", "limits": "There is no silicon channel, gate metal or fixed charge, and the layer was put at the interface by hand. The potentials have no explicit long-range electrostatics. PET-MAD's energies favour large dipoles more than r²SCAN's do, so it probably exaggerates differences between layers. The slab's free faces can set its gap. The melt's height is fixed by an assumed volume for each oxide, which the added thickness mostly repeats.", "note": "This is one small glass. Its step scatters from glass to glass by 0.6 to 1.2 V, depending on the layer, so only the mean of many is a prediction. A state's shares are as our DFT code divides it among the atoms, and another division would give other shares.", "caution": "Some of these results are doubtful; see the notes after them.", "zero_of_the_shifts": "The blank only adds HfO₂ to HfO₂, which should shift nothing, yet its vacuum step lies 0.26 ± 0.05 V from that of the stack with no layer, for an unknown cause. So the zero of these shifts is unsure by about that much, and those from the blank were mostly more negative than the measured ones. This layer's mean shift is negative from the blank and positive from the stack with no layer, so the calculation doesn't show which way it moves a threshold.", "threshold_shift_of_all_cells_V": {"mean": -0.225, "standard_error": 0.069, "cells": 126, "mean_from_the_stack_with_no_layer": 0.033}, "r2SCAN": {"vacuum_step_hafnia_less_silica_eV": 0.14, "slab_gap_eV": 3.695, "highest_filled_state_shares": {"O": 0.96, "Si": 0.0, "Hf": 0.04, "Ho": 0.0, "Ge": 0.0}, "lowest_empty_state_shares": {"O": 0.66, "Si": 0.15, "Hf": 0.08, "Ho": 0.05, "Ge": 0.07}, "threshold_shift_V": -1.116, "largest_force_left_eV_per_angstrom": 0.093, "dopants": {"Ge": {"effective_coordination_number": 4.37, "oxygen_bond_angstrom": 1.779, "share_of_its_oxygens_on_Si": 0.07, "share_of_its_oxygens_on_Hf": 0.67}, "Ho": {"effective_coordination_number": 5.19, "oxygen_bond_angstrom": 2.241, "share_of_its_oxygens_on_Si": 0.5, "share_of_its_oxygens_on_Hf": 0.4}}, "Si_O_Si_bridges": 43, "oxygens_on_one_Si": 10, "O_O_bonds": 0}, "structure_from_the_learned_potentials": {"cell_angstrom": [10.5, 10.5, 29.0], "elements": "O O O O O O Si O Si Si Si O O O O O Si Si Si O O O O O O Si Si Si O O O Si O O O O Si O O O O Si O O O O Si Si O O Si Si O O Si O O O O O Si Si Si Si O O O Si O O O Si O O Hf O O Hf O Hf O O O Hf O Hf O O O O Hf O Hf Hf Hf Hf O O O O O O Hf O O O Hf O Hf O O O O Hf O O Hf Hf O O O Hf O O Hf O Hf O O O Hf Hf O O O Hf Hf O O O O Hf O O O O O O O O O Ho Ho O O O Ge O O Ge O Ho Ge O Ge Ho", "tags": "1011100110110100010100100110001000010111100100001000111100111110010101012111221222212211122121112112112221111211222212122112211221112212211122211111111111111111111111", "positions_angstrom": [[8.127, 2.462, 9.906], [5.072, 6.774, 6.354], [5.75, 5.828, 9.752], [9.927, 5.207, 14.709], [4.596, 5.674, 14.895], [7.881, 7.636, 6.016], [1.552, 8.604, 6.359], [3.748, 7.227, 10.129], [4.145, 5.692, 9.63], [4.148, 9.952, 6.192], [7.12, 9.81, 10.811], [1.997, 8.1, 11.783], [2.979, 3.093, 6.261], [9.967, 2.286, 15.574], [3.766, 5.393, 8.084], [9.77, 1.144, 8.448], [4.413, 2.364, 6.492], [4.51, 0.335, 11.58], [8.202, 1.289, 8.852], [3.545, 4.535, 10.551], [1.189, 4.68, 7.843], [5.832, 3.13, 6.184], [3.807, 0.591, 10.172], [2.469, 7.542, 7.224], [9.342, 5.638, 5.295], [1.094, 6.927, 11.143], [2.419, 4.206, 11.701], [9.357, 4.074, 5.742], [6.7, 7.83, 8.208], [0.802, 9.751, 7.222], [1.174, 6.742, 9.543], [0.252, 5.694, 8.704], [4.373, 0.968, 5.644], [9.897, 6.681, 7.703], [2.63, 5.498, 5.76], [8.03, 6.717, 10.13], [3.447, 0.871, 8.646], [7.713, 4.092, 14.421], [0.336, 9.992, 10.039], [8.781, 4.952, 12.206], [10.052, 7.155, 11.557], [7.42, 2.819, 6.464], [1.883, 1.278, 8.462], [4.027, 6.811, 12.715], [0.444, 3.66, 5.654], [4.423, 2.023, 8.081], [1.805, 4.212, 6.386], [0.62, 0.262, 8.462], [6.128, 0.368, 11.535], [3.784, 10.035, 7.784], [9.432, 7.019, 6.163], [6.34, 7.835, 6.63], [4.119, 9.33, 12.049], [9.857, 4.992, 9.89], [6.594, 7.195, 9.662], [0.092, 9.396, 12.911], [8.34, 2.939, 5.056], [7.462, 1.465, 7.398], [3.904, 1.42, 12.594], [9.811, 1.114, 11.947], [3.438, 5.767, 13.856], [9.095, 5.989, 10.995], [3.626, 7.878, 11.603], [3.541, 6.37, 6.809], [8.438, 3.956, 7.14], [7.618, 10.363, 9.391], [2.795, 9.296, 5.486], [8.516, 5.359, 13.851], [5.598, 9.187, 6.066], [6.241, 8.435, 10.651], [0.24, 7.899, 5.62], [10.051, 10.108, 11.546], [7.811, 3.066, 21.926], [5.094, 0.353, 17.302], [0.82, 5.72, 19.182], [1.578, 1.782, 17.511], [7.81, 10.067, 21.926], [3.972, 1.312, 22.423], [1.94, 4.069, 19.382], [1.306, 6.561, 23.518], [7.854, 1.314, 23.883], [10.338, 6.563, 22.124], [10.338, 3.063, 22.126], [8.423, 5.818, 18.561], [2.601, 4.812, 23.894], [1.307, 3.061, 23.518], [1.656, 7.546, 19.58], [1.687, 8.213, 16.626], [10.223, 4.713, 17.408], [7.854, 4.813, 23.881], [6.561, 3.06, 23.513], [7.316, 7.525, 18.868], [9.224, 4.812, 22.41], [2.238, 2.075, 19.366], [5.529, 2.468, 16.941], [8.345, 9.248, 18.794], [0.16, 1.312, 23.939], [10.146, 7.116, 17.775], [3.601, 10.199, 14.843], [5.414, 1.311, 23.944], [5.221, 4.422, 17.029], [2.089, 6.473, 14.52], [1.307, 10.06, 23.519], [0.16, 4.813, 23.94], [2.56, 6.565, 21.937], [4.681, 6.565, 18.316], [0.616, 6.17, 16.073], [9.658, 5.188, 20.064], [4.862, 10.25, 19.435], [10.337, 10.061, 22.127], [6.44, 9.455, 14.906], [10.43, 9.855, 18.344], [5.085, 10.061, 22.131], [6.561, 6.56, 23.512], [2.601, 1.315, 23.895], [5.414, 8.31, 23.944], [3.778, 4.674, 18.424], [9.224, 1.312, 22.411], [4.641, 8.366, 20.171], [2.559, 3.066, 21.935], [7.812, 6.565, 21.926], [5.767, 6.503, 20.089], [4.009, 2.672, 18.304], [2.602, 8.314, 23.892], [3.973, 8.311, 22.421], [9.557, 8.604, 20.307], [3.052, 7.911, 18.105], [5.414, 4.811, 23.944], [7.853, 8.313, 23.88], [1.988, 1.942, 14.639], [0.93, 9.577, 20.112], [8.752, 3.711, 16.129], [0.16, 8.31, 23.94], [5.085, 3.061, 22.131], [6.89, 5.04, 19.453], [6.561, 10.06, 23.513], [9.225, 8.311, 22.41], [2.811, 9.788, 18.847], [6.841, 10.37, 19.28], [4.309, 5.059, 20.3], [5.085, 6.56, 22.129], [3.972, 4.811, 22.422], [2.559, 10.068, 21.936], [3.917, 1.218, 20.326], [3.157, 4.301, 13.164], [4.522, 8.317, 16.623], [1.484, 5.548, 11.829], [7.876, 6.829, 13.906], [2.252, 5.855, 17.517], [7.81, 5.528, 16.718], [4.944, 2.117, 15.099], [5.866, 6.415, 16.295], [1.675, 8.786, 14.253], [8.451, 9.458, 11.69], [0.534, 10.258, 15.631], [10.27, 7.864, 15.202], [3.597, 1.435, 14.299], [7.464, 2.586, 17.088], [0.812, 1.038, 20.215], [0.905, 1.463, 15.967], [8.626, 9.162, 16.726], [8.471, 8.869, 14.262], [10.445, 8.916, 16.812], [1.454, 3.026, 11.331], [5.057, 9.789, 15.868], [9.773, 2.984, 11.195]]}, "structure_after_r2SCAN": {"cell_angstrom": [10.5, 10.5, 29.0], "elements": "O O O O O O Si O Si Si Si O O O O O Si Si Si O O O O O O Si Si Si O O O Si O O O O Si O O O O Si O O O O Si Si O O Si Si O O Si O O O O O Si Si Si Si O O O Si O O O Si O O Hf O O Hf O Hf O O O Hf O Hf O O O O Hf O Hf Hf Hf Hf O O O O O O Hf O O O Hf O Hf O O O O Hf O O Hf Hf O O O Hf O O Hf O Hf O O O Hf Hf O O O Hf Hf O O O O Hf O O O O O O O O O Ho Ho O O O Ge O O Ge O Ho Ge O Ge Ho", "tags": "1011100110110100010100100110001000010111100100001000111100111110010101012111221222212211122121112112112221111211222212122112211221112212211122211111111111111111111111", "positions_angstrom": [[8.162, 2.473, 9.898], [5.072, 6.774, 6.354], [5.807, 5.786, 9.729], [10.349, 5.087, 14.553], [5.094, 5.444, 14.561], [7.881, 7.636, 6.016], [1.552, 8.604, 6.359], [3.819, 7.251, 9.982], [4.197, 5.679, 9.602], [4.148, 9.952, 6.192], [7.224, 9.756, 10.832], [2.129, 7.902, 11.803], [2.979, 3.093, 6.261], [10.579, 2.115, 15.531], [3.766, 5.393, 8.084], [9.77, 1.144, 8.448], [4.413, 2.364, 6.492], [4.587, 0.283, 11.551], [8.202, 1.289, 8.852], [3.544, 4.521, 10.468], [1.189, 4.68, 7.843], [5.832, 3.13, 6.184], [3.867, 0.582, 10.156], [2.469, 7.542, 7.224], [9.342, 5.638, 5.295], [1.144, 6.794, 11.183], [2.478, 4.094, 11.644], [9.357, 4.074, 5.742], [6.7, 7.83, 8.208], [0.802, 9.751, 7.222], [1.191, 6.699, 9.569], [0.252, 5.694, 8.704], [4.373, 0.968, 5.644], [9.897, 6.681, 7.703], [2.63, 5.498, 5.76], [8.086, 6.705, 10.129], [3.447, 0.871, 8.646], [8.161, 3.85, 14.405], [0.41, 9.97, 9.996], [8.864, 4.896, 12.194], [10.11, 7.081, 11.6], [7.42, 2.819, 6.464], [1.883, 1.278, 8.462], [4.325, 6.679, 12.464], [0.444, 3.66, 5.654], [4.423, 2.023, 8.081], [1.805, 4.212, 6.386], [0.62, 0.262, 8.462], [6.204, 0.291, 11.544], [3.784, 10.035, 7.784], [9.432, 7.019, 6.163], [6.34, 7.835, 6.63], [4.116, 9.282, 11.993], [9.861, 4.961, 9.86], [6.641, 7.164, 9.657], [0.314, 9.392, 12.85], [8.34, 2.939, 5.056], [7.462, 1.465, 7.398], [4.024, 1.346, 12.602], [9.828, 1.074, 11.88], [3.837, 5.63, 13.662], [9.131, 5.947, 10.996], [3.752, 7.804, 11.496], [3.541, 6.37, 6.809], [8.438, 3.956, 7.14], [7.652, 10.353, 9.399], [2.795, 9.296, 5.486], [8.854, 5.201, 13.882], [5.598, 9.187, 6.066], [6.308, 8.396, 10.66], [0.24, 7.899, 5.62], [10.162, 10.074, 11.524], [8.589, 2.707, 21.714], [5.684, 0.06, 17.164], [1.442, 5.49, 19.016], [2.046, 1.623, 17.666], [8.589, 9.708, 21.715], [4.75, 0.954, 22.212], [2.59, 3.918, 19.29], [2.085, 6.202, 23.307], [8.633, 0.956, 23.672], [11.117, 6.204, 21.913], [11.116, 2.704, 21.915], [9.043, 5.595, 18.44], [3.38, 4.453, 23.683], [2.086, 2.702, 23.307], [2.342, 7.274, 19.373], [2.248, 8.019, 16.426], [10.8, 4.542, 17.248], [8.632, 4.455, 23.67], [7.34, 2.702, 23.301], [7.948, 7.293, 18.774], [10.003, 4.454, 22.199], [2.927, 1.926, 19.455], [6.13, 2.179, 16.835], [8.989, 9.004, 18.697], [0.939, 0.953, 23.727], [10.724, 6.964, 17.578], [4.069, 10.014, 14.76], [6.193, 0.952, 23.732], [5.756, 4.122, 16.732], [2.567, 6.394, 14.371], [2.086, 9.702, 23.307], [0.938, 4.454, 23.729], [3.339, 6.206, 21.725], [5.304, 6.276, 18.058], [1.13, 6.007, 15.903], [10.304, 4.881, 19.882], [5.518, 9.92, 19.27], [11.115, 9.703, 21.916], [6.956, 9.404, 14.684], [11.056, 9.667, 18.221], [5.864, 9.703, 21.92], [7.339, 6.202, 23.3], [3.38, 0.956, 23.684], [6.192, 7.952, 23.732], [4.362, 4.423, 18.186], [10.003, 0.953, 22.2], [5.307, 8.038, 19.991], [3.338, 2.708, 21.724], [8.59, 6.207, 21.714], [6.381, 6.198, 19.854], [4.593, 2.426, 18.163], [3.38, 7.955, 23.681], [4.752, 7.953, 22.21], [10.286, 8.262, 20.106], [3.668, 7.632, 17.83], [6.192, 4.453, 23.732], [8.632, 7.954, 23.669], [2.704, 2.007, 14.973], [1.652, 9.295, 19.916], [9.297, 3.478, 16.06], [0.938, 7.952, 23.729], [5.864, 2.703, 21.92], [7.538, 4.744, 19.264], [7.34, 9.702, 23.302], [10.003, 7.953, 22.199], [3.489, 9.464, 18.634], [7.485, 10.128, 19.124], [4.994, 4.714, 20.056], [5.864, 6.202, 21.918], [4.75, 4.452, 22.211], [3.338, 9.709, 21.725], [4.636, 0.916, 20.138], [3.345, 4.202, 13.017], [5.154, 8.015, 16.346], [1.463, 5.378, 11.817], [8.144, 6.633, 14.119], [2.809, 5.619, 17.292], [8.365, 5.29, 16.624], [5.637, 1.764, 14.96], [6.43, 6.075, 15.99], [2.086, 8.712, 14.118], [8.588, 9.371, 11.639], [1.166, 10.148, 15.579], [10.795, 7.741, 15.033], [4.119, 1.281, 14.336], [8.055, 2.334, 17.028], [1.554, 0.744, 20.175], [1.494, 1.33, 16.084], [9.2, 9.013, 16.602], [8.92, 8.701, 14.26], [11.026, 8.75, 16.683], [1.524, 2.904, 11.254], [5.584, 9.57, 15.689], [9.834, 2.953, 11.186]]}, "notes_on_the_results": {"known_limit": "Where our DFT code holds a lanthanide's 4f shell in the core, it uses pslibrary's PAW files with an added f projector. That projector was set by agreement with VASP, so a repeat in VASP isn't wholly independent. "}, "run_times": ["melt and quench of 2 cells with the learned potential PET-MAD, 64 runs (166 atoms): 2,345 to 5,804 s each on 4 vCPUs (AMD EPYC, Intel Xeon).", "r²SCAN relaxation in our DFT code, 127 runs (166 atoms): 104 to 1,293 s each on 16 vCPUs (AMD EPYC, Intel Xeon).", "HSE06 single point in our DFT code, 4 runs (166 atoms): 643 to 992 s each on 16 vCPUs (AMD EPYC)."]}